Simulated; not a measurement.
{"material": "amorphous Ti₀.₈Zr₀.₂O₂ on Si₃Ge", "family": "amorphous insulators on silicon, germanium and other cubic channels", "design": {"channel": "Si3Ge", "host": "Ti", "guest": "Zr", "share": 0.2, "nitrogen": 0}, "what": "one cell of amorphous Ti₀.₈Zr₀.₂O₂", "formula": "Ti28Zr7O70", "method": "Quenched from the melt with the learned potential PET-MAD, which also gave the vibrations, and relaxed with its cell in r²SCAN (our DFT code). The gap with vibrations is from one snapshot, so its difference from the gap at rest is noisy. A gap is at Γ. It passes over one filled level for every 20 anions, and up to as many empty ones that are spread over fewer than ten atoms. The number of empty levels that are passed over is 2 in r²SCAN, 0 in HSE06, and in dielectric-dependent PBE0 0 at rest and 1 in the snapshot. So those four gaps may not all end on the same level. With no empty level passed over in each, and the same filled ones, the gaps would be 3.18, 4.38, 4.68 and 4.45 eV. Our DFT code is version 0.2.0, and VASP is version 6.6.1, in our patched build r10. PET-MAD gives forces in two ways, as the gradient of its energy and by a quicker direct prediction, which needn't agree with it. This cell was quenched with the gradient, and the glasses in the method's own check against measurements with the direct forces. The optical permittivity is from r²SCAN in VASP.", "check_against_measurements": {"summary": "This method failed its check, against internal photoemission from one group on 12 channels and photoemission from seven groups on silicon. Between channels, a change in the insulator's conduction edge over the channel's valence edge was 0.68 eV off (root mean square), where 0.5 was allowed and predicting no change gives 0.70. A change of insulator was 0.69 eV off for electrons, against 0.64, and 0.87 for holes, against 0.92. Without silica, both were about twice as far off as predicting no change. Against internal photoemission, the conduction edges of insulators other than silica lay 0.5 eV too low on silicon, on average, and 0.5 eV too high on germanium. Barriers for holes were 0.7 eV too high on average, and Al₂O₃'s and HfO₂'s on silicon 0.9 to 2.3 eV too high. Nine of the alloy channels weren't compared, SiGe among them. The channel's gap, which the barrier for electrons subtracts, is unchecked, as are the density, the permittivity and the bonds.", "properties": {}}, "caveats": ["By our own rule, a cell is partly crystallised if its cations' strongest Bragg peak is over half a perfect crystal's. Glassy ones have 0.15 to 0.4 of it, and some lie between.", "The hybrid's gaps of these glasses can miss those of real films by about 2 eV either way. Silica's is 9.9 eV against a measured 8.9 (Afanas'ev and Stesmans, 2000)."], "quench_ps": 13.8, "partly_crystallised": false, "density_g_cm3": 3.941, "optical_permittivity_zz": 4.948, "gap_ev": {"r2scan": 3.306, "hse06": 4.376, "dielectric_dependent_pbe0": 4.683, "dielectric_dependent_pbe0_with_vibrations": 4.655}, "cations": {"Ti": {"anions_around": 5.571, "median_bond_angstrom": 1.93}, "Zr": {"anions_around": 7.0, "median_bond_angstrom": 2.159}}, "largest_force_left_ev_angstrom": 0.039, "structure_from_learned_potential": {"lattice_angstrom": [[10.923, 0.0, 0.0], [0.0, 10.923, 0.0], [0.0, 0.0, 10.923]], "sites_fractional": [["O", 0.4178, 0.6173, 0.9447], ["Ti", 0.8119, 0.4435, 0.4221], ["Ti", 0.0405, 0.4674, 0.2794], ["O", 0.9238, 0.5427, 0.9711], ["Ti", 0.0442, 0.6873, 0.5078], ["Ti", 0.2346, 0.0417, 0.8917], ["O", 0.5686, 0.2686, 0.1119], ["O", 0.8808, 0.0311, 0.6706], ["O", 0.213, 0.8672, 0.9004], ["O", 0.707, 0.0023, 0.9942], ["O", 0.1018, 0.3077, 0.3245], ["O", 0.9992, 0.741, 0.8515], ["O", 0.9118, 0.0668, 0.9215], ["Zr", 0.988, 0.1711, 0.773], ["O", 0.7205, 0.135, 0.2043], ["Zr", 0.3523, 0.7868, 0.9931], ["Ti", 0.1766, 0.7261, 0.2253], ["Ti", 0.7379, 0.3135, 0.1728], ["Ti", 0.915, 0.7906, 0.2412], ["Ti", 0.2924, 0.0131, 0.1695], ["O", 0.6715, 0.3364, 0.3662], ["O", 0.5696, 0.702, 0.6442], ["O", 0.207, 0.6638, 0.0612], ["O", 0.0137, 0.6263, 0.1907], ["O", 0.705, 0.842, 0.7664], ["Ti", 0.8544, 0.6599, 0.8795], ["Ti", 0.5591, 0.5868, 0.5155], ["O", 0.3835, 0.9935, 0.006], ["O", 0.7083, 0.5753, 0.4263], ["Zr", 0.5523, 0.0823, 0.0646], ["O", 0.4099, 0.3215, 0.3487], ["O", 0.8035, 0.2214, 0.7774], ["O", 0.5541, 0.6858, 0.1309], ["O", 0.6377, 0.3933, 0.7701], ["O", 0.9647, 0.5421, 0.4203], ["Ti", 0.8137, 0.3984, 0.7307], ["O", 0.9805, 0.3675, 0.7716], ["Ti", 0.4346, 0.0705, 0.628], ["Ti", 0.628, 0.5982, 0.2466], ["O", 0.8233, 0.3702, 0.5668], ["O", 0.4908, 0.6097, 0.3621], ["O", 0.418, 0.785, 0.7972], ["O", 0.353, 0.0727, 0.7701], ["Ti", 0.8525, 0.0858, 0.0784], ["Ti", 0.6916, 0.017, 0.336], ["O", 0.1641, 0.7261, 0.4055], ["O", 0.4477, 0.8966, 0.5683], ["O", 0.4501, 0.3758, 0.9408], ["O", 0.8226, 0.5647, 0.7398], ["Ti", 0.5273, 0.5215, 0.0108], ["O", 0.0693, 0.0353, 0.4881], ["O", 0.5782, 0.1115, 0.4165], ["O", 0.6104, 0.0263, 0.6659], ["O", 0.874, 0.3907, 0.2697], ["O", 0.9286, 0.8048, 0.4026], ["Ti", 0.2697, 0.3475, 0.9168], ["O", 0.1795, 0.0728, 0.0593], ["Ti", 0.6213, 0.8704, 0.6027], ["Ti", 0.1219, 0.2192, 0.1719], ["O", 0.6857, 0.8748, 0.4578], ["O", 0.7961, 0.7694, 0.9944], ["O", 0.0882, 0.2361, 0.6228], ["Ti", 0.5856, 0.7383, 0.837], ["O", 0.1042, 0.0134, 0.7749], ["O", 0.9892, 0.815, 0.6162], ["O", 0.2752, 0.2921, 0.0893], ["O", 0.3115, 0.8388, 0.1806], ["O", 0.8325, 0.9259, 0.1825], ["O", 0.8338, 0.0512, 0.4108], ["O", 0.7542, 0.7119, 0.2291], ["Ti", 0.3707, 0.7605, 0.6391], ["Zr", 0.1728, 0.1879, 0.4625], ["Ti", 0.5432, 0.2713, 0.4521], ["O", 0.6514, 0.6018, 0.9061], ["O", 0.1695, 0.4766, 0.8902], ["O", 0.5746, 0.1589, 0.8759], ["O", 0.551, 0.8326, 0.9716], ["O", 0.214, 0.7894, 0.6629], ["O", 0.4189, 0.1194, 0.1967], ["O", 0.8136, 0.2591, 0.0433], ["O", 0.5929, 0.9398, 0.1985], ["O", 0.071, 0.403, 0.1149], ["O", 0.1629, 0.2159, 0.8784], ["Ti", 0.514, 0.297, 0.7898], ["Ti", 0.4201, 0.3138, 0.1748], ["Ti", 0.0772, 0.5459, 0.0274], ["Zr", 0.3325, 0.4915, 0.414], ["O", 0.2059, 0.533, 0.2907], ["O", 0.3248, 0.3499, 0.7565], ["O", 0.5112, 0.2282, 0.6259], ["O", 0.0989, 0.5703, 0.617], ["O", 0.4431, 0.4763, 0.1623], ["O", 0.5159, 0.4339, 0.5317], ["Ti", 0.9305, 0.9633, 0.5181], ["Ti", 0.0884, 0.8439, 0.7592], ["O", 0.2356, 0.3782, 0.5168], ["O", 0.0725, 0.8477, 0.201], ["Ti", 0.6795, 0.8217, 0.1016], ["O", 0.2021, 0.1095, 0.2818], ["Zr", 0.7336, 0.0514, 0.8097], ["Zr", 0.1477, 0.41, 0.6835], ["O", 0.6769, 0.4777, 0.1389], ["O", 0.3308, 0.1179, 0.5106], ["O", 0.9805, 0.144, 0.1678], ["O", 0.3693, 0.6138, 0.5553]]}, "structure_after_r2scan": {"lattice_angstrom": [[11.21, -0.365, 0.148], [-0.365, 10.693, -0.058], [0.148, -0.058, 10.907]], "sites_fractional": [["O", 0.3715, 0.5832, 0.0016], ["Ti", 0.8084, 0.4435, 0.4215], ["Ti", 0.0402, 0.4679, 0.2836], ["O", 0.9158, 0.548, 0.9794], ["Ti", 0.0483, 0.6865, 0.5122], ["Ti", 0.2339, 0.0496, 0.892], ["O", 0.5699, 0.235, 0.1249], ["O", 0.892, 0.0367, 0.6715], ["O", 0.2145, 0.8676, 0.8827], ["O", 0.7077, 0.9992, 0.9977], ["O", 0.1044, 0.3161, 0.3264], ["O", 0.998, 0.757, 0.8553], ["O", 0.9115, 0.0704, 0.9169], ["Zr", 0.9951, 0.1765, 0.7728], ["O", 0.7467, 0.1327, 0.2258], ["Zr", 0.3361, 0.7765, 0.9813], ["Ti", 0.1807, 0.7258, 0.234], ["Ti", 0.7344, 0.3018, 0.1756], ["Ti", 0.9361, 0.7984, 0.2375], ["Ti", 0.2602, 0.9958, 0.1692], ["O", 0.6686, 0.3353, 0.3693], ["O", 0.5674, 0.7074, 0.6468], ["O", 0.179, 0.6823, 0.0515], ["O", 0.0147, 0.6366, 0.2043], ["O", 0.7009, 0.8597, 0.7533], ["Ti", 0.8628, 0.6596, 0.875], ["Ti", 0.5631, 0.6052, 0.504], ["O", 0.3634, 0.9823, 0.0008], ["O", 0.714, 0.5795, 0.4212], ["Zr", 0.5343, 0.0451, 0.0555], ["O", 0.399, 0.2911, 0.3568], ["O", 0.8142, 0.2233, 0.7785], ["O", 0.5721, 0.6755, 0.1234], ["O", 0.6526, 0.3771, 0.7821], ["O", 0.9662, 0.5407, 0.4266], ["Ti", 0.8226, 0.3924, 0.729], ["O", 0.9876, 0.3746, 0.7583], ["Ti", 0.4334, 0.0769, 0.6343], ["Ti", 0.6483, 0.5979, 0.2424], ["O", 0.8171, 0.3676, 0.5657], ["O", 0.5083, 0.6273, 0.3498], ["O", 0.4099, 0.7362, 0.8086], ["O", 0.3618, 0.0995, 0.7837], ["Ti", 0.8553, 0.0888, 0.0764], ["Ti", 0.6801, 0.0163, 0.3466], ["O", 0.1608, 0.7429, 0.4062], ["O", 0.445, 0.8992, 0.5947], ["O", 0.4552, 0.3589, 0.9551], ["O", 0.8234, 0.5688, 0.7423], ["Ti", 0.5075, 0.5219, 0.03], ["O", 0.0643, 0.0533, 0.4757], ["O", 0.5676, 0.1075, 0.423], ["O", 0.6171, 0.0445, 0.6605], ["O", 0.8751, 0.3915, 0.2707], ["O", 0.9276, 0.8116, 0.3974], ["Ti", 0.2746, 0.3681, 0.9216], ["O", 0.1715, 0.0698, 0.0549], ["Ti", 0.6151, 0.8834, 0.6011], ["Ti", 0.127, 0.2273, 0.1714], ["O", 0.6524, 0.8587, 0.4453], ["O", 0.746, 0.7514, 0.9481], ["O", 0.1104, 0.2397, 0.6265], ["Ti", 0.5887, 0.7412, 0.84], ["O", 0.1112, 0.0218, 0.7721], ["O", 0.9957, 0.8187, 0.6129], ["O", 0.2798, 0.2911, 0.0933], ["O", 0.3165, 0.8259, 0.1789], ["O", 0.853, 0.9165, 0.1467], ["O", 0.8172, 0.0345, 0.4298], ["O", 0.7736, 0.7142, 0.209], ["Ti", 0.3686, 0.7479, 0.6442], ["Zr", 0.1917, 0.2, 0.4603], ["Ti", 0.5366, 0.2732, 0.4568], ["O", 0.5882, 0.5836, 0.8898], ["O", 0.1626, 0.4858, 0.8874], ["O", 0.5796, 0.1448, 0.8834], ["O", 0.5354, 0.8408, 0.973], ["O", 0.2203, 0.7941, 0.6554], ["O", 0.4047, 0.0908, 0.1926], ["O", 0.8092, 0.2586, 0.042], ["O", 0.6037, 0.9323, 0.1985], ["O", 0.0759, 0.4088, 0.1166], ["O", 0.1676, 0.2298, 0.8828], ["Ti", 0.5231, 0.2866, 0.8072], ["Ti", 0.422, 0.2795, 0.1799], ["Ti", 0.0712, 0.5471, 0.0189], ["Zr", 0.3545, 0.4911, 0.3795], ["O", 0.2114, 0.548, 0.2883], ["O", 0.331, 0.3806, 0.7654], ["O", 0.509, 0.2412, 0.6298], ["O", 0.1057, 0.5773, 0.6182], ["O", 0.4435, 0.4526, 0.1991], ["O", 0.5127, 0.4458, 0.5122], ["Ti", 0.9346, 0.9666, 0.5179], ["Ti", 0.0969, 0.8506, 0.7523], ["O", 0.2489, 0.3924, 0.5085], ["O", 0.0963, 0.8701, 0.2111], ["Ti", 0.6946, 0.8264, 0.0964], ["O", 0.2003, 0.118, 0.2787], ["Zr", 0.7366, 0.0502, 0.8102], ["Zr", 0.1644, 0.4186, 0.6806], ["O", 0.6733, 0.4655, 0.144], ["O", 0.325, 0.1069, 0.5258], ["O", 0.9844, 0.1533, 0.1576], ["O", 0.3745, 0.6251, 0.5296]]}, "run_times": ["r²SCAN and HSE06 on the channel's crystal in our DFT code (8 atoms): 120 s on 16 vCPUs (Intel Xeon).", "melt and quench of the insulator on the channel with PET-MAD, 10 runs (224 atoms): 690 to 1,051 s each on 16 vCPUs (AMD EPYC, Intel Xeon).", "r²SCAN relaxation of the stack in our DFT code, 10 runs (224 atoms): 220 to 467 s each on 16 vCPUs (AMD EPYC, Intel Xeon).", "melt, quench and vibrations of the glass with PET-MAD, on its energy's gradient, 6 runs (105 atoms): 2,030 to 4,147 s each on 4 vCPUs (AMD EPYC, Intel Xeon).", "r²SCAN relaxation of the glass in our DFT code, 6 runs (105 atoms): 152 to 513 s each on 16 vCPUs (AMD EPYC, Intel Xeon).", "levels of the glass in our DFT code, once with HSE06 and twice with dielectric-dependent PBE0, 6 runs (105 atoms): 256 to 334 s each on 16 vCPUs (AMD EPYC)."]}